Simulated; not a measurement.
{"formula": "NH4V(NH3)O(PO4)", "space_group": "P2_1", "property": "phonon spectrum", "method": {"name": "harmonic phonons by finite displacements in r²SCAN+U+rVV10", "program": "The DFT code for the forces and phonopy 4.13 for the interpolation, with our own scripts for the force constants and sums", "known_error": "In our tests of r²SCAN on magnetic insulators, mostly with a U, the highest optical frequency at Γ, without any longitudinal shift, was typically 1% from the measured one and at worst 35% (17 crystals), and the entropy, which lacks the spins' part, up to 22% too low (4)."}, "notes": ["The force constants are from frozen waves at 8 distinct wavevectors, on a superlattice that is at least 9 Å across.", "The LO–TO splitting is from Born charges and ε∞ found by perturbation theory with PBEsol+U, on the crystal as relaxed in PBEsol+U, with a U of 2.4 eV on V, so the longitudinal modes and the highest frequency are less sure than the rest.", "The optical frequencies at Γ are without the shift of the longitudinal modes.", "The sums over the modes are given whether or not the crystal survives to each temperature, and leave out anharmonicity, thermal expansion and the spins' part.", "An instability between the calculated wavevectors could be missed, as could a weak one to a uniform strain.", "The Debye temperature is that of a Debye spectrum with the same mean frequency, and can lie far from the usual one, which rests on the sound waves.", "The dispersion's lines are in the reciprocal axes of the conventional cell, and run from Γ up to the wave that doubles the primitive cell. A point with * is interpolated, which is least sure for the lowest branches, and can make a real mode imaginary. At ζ = 0 the longitudinal modes have their shift for that direction. On a superlattice under 10 Å across, a low mode with * can be off by half or more, as one was in our test of HfVGe. Only the lowest and the highest modes are listed, and … stands for the rest.", "Wavevectors q are in the reciprocal axes of the conventional cell.", "The remaining notes are on the crystal's structure and ground state.", "r²SCAN+U+rVV10 can choose the wrong magnetic order, or give one to a crystal that really has none.", "A U can give moments to a compound with one d electron that really has none, as it does the metal SrVO₃, and VO₂, whose ions really pair."], "caution": "Some of these results are doubtful; see the notes after them.", "values": {"has_imaginary_modes": false, "highest_frequency_cm-1": 3502, "optical_frequencies_at_gamma_cm-1": [75, 89, 106, 119, 133, 154, 158, 165, 186, 189, 198, 198, 209, 219, 231, 236, 245, 248, 253, 264, 267, 278, 282, 286, 290, 302, 317, 333, 350, 367, 377, 382, 387, 410, 422, 428, 429, 444, 449, 478, 481, 498, 524, 542, 565, 577, 605, 650, 663, 682, 699, 767, 789, 940, 960, 968, 970, 1007, 1015, 1032, 1049, 1088, 1115, 1288, 1332, 1439, 1467, 1474, 1498, 1508, 1527, 1627, 1630, 1661, 1665, 1704, 1722, 1768, 1788, 3112, 3113, 3181, 3181, 3293, 3320, 3325, 3334, 3346, 3380, 3444, 3450, 3499, 3501], "highest_longitudinal_frequency_at_gamma_cm-1": 3502, "frequencies_at_zone_boundary_cm-1": {"q = (0, 0, 1/2)": [45, 53, 65, 65, 78, 107, 129, 133, 136, 157, 168, 180, 186, 191, 204, 211, 213, 226, 232, 244, 251, 266, 269, 272, 274, 289, 290, 297, 309, 317, 332, 354, 373, 377, 380, 394, 414, 423, 429, 430, 441, 458, 477, 486, 490, 532, 538, 577, 582, 605, 659, 661, 682, 701, 768, 789, 938, 960, 971, 1005, 1013, 1018, 1033, 1058, 1109, 1110, 1288, 1333, 1439, 1467, 1474, 1497, 1508, 1537, 1626, 1630, 1662, 1667, 1704, 1719, 1767, 1788, 3112, 3118, 3181, 3198, 3293, 3319, 3325, 3341, 3343, 3401, 3444, 3450, 3499, 3501], "q = (1/2, 0, 1/2)": [49, 59, 60, 73, 88, 107, 120, 142, 143, 152, 167, 179, 189, 196, 205, 227, 227, 231, 236, 241, 245, 254, 258, 259, 280, 282, 292, 294, 304, 311, 334, 345, 363, 370, 385, 393, 417, 420, 428, 431, 444, 463, 476, 485, 495, 533, 546, 564, 590, 606, 657, 657, 688, 693, 771, 790, 932, 960, 968, 986, 1013, 1032, 1044, 1047, 1102, 1144, 1290, 1336, 1440, 1470, 1475, 1497, 1521, 1522, 1627, 1627, 1663, 1667, 1708, 1721, 1764, 1785, 3112, 3115, 3174, 3196, 3296, 3320, 3325, 3338, 3350, 3384, 3444, 3452, 3499, 3501], "q = (1/2, 0, 0)": [58, 65, 80, 83, 97, 109, 111, 145, 149, 154, 161, 184, 185, 186, 207, 213, 226, 229, 232, 243, 243, 248, 264, 265, 277, 287, 289, 296, 305, 313, 333, 345, 360, 382, 390, 390, 412, 423, 426, 433, 435, 467, 474, 487, 491, 534, 545, 571, 579, 602, 655, 660, 688, 694, 770, 789, 940, 955, 967, 976, 1017, 1026, 1032, 1051, 1122, 1143, 1290, 1336, 1440, 1472, 1475, 1498, 1516, 1522, 1627, 1628, 1662, 1665, 1709, 1725, 1765, 1786, 3111, 3113, 3177, 3193, 3297, 3320, 3325, 3335, 3350, 3386, 3444, 3455, 3499, 3501], "q = (1/2, 1/2, 0)": [72, 72, 97, 97, 123, 123, 142, 142, 164, 164, 177, 177, 190, 190, 207, 207, 217, 217, 231, 231, 257, 257, 265, 265, 276, 276, 291, 291, 299, 299, 331, 331, 361, 361, 392, 392, 418, 418, 435, 435, 445, 445, 494, 494, 531, 531, 557, 557, 589, 589, 656, 656, 685, 685, 781, 781, 941, 941, 967, 967, 1003, 1003, 1084, 1084, 1103, 1103, 1317, 1317, 1446, 1446, 1487, 1487, 1528, 1528, 1631, 1631, 1659, 1659, 1726, 1726, 1766, 1766, 3123, 3123, 3180, 3180, 3305, 3305, 3335, 3335, 3370, 3370, 3448, 3448, 3500, 3500], "q = (1/2, 1/2, 1/2)": [73, 73, 99, 99, 114, 114, 139, 139, 163, 163, 180, 180, 191, 191, 209, 209, 217, 217, 240, 240, 244, 244, 265, 265, 273, 273, 294, 294, 305, 305, 330, 330, 366, 366, 385, 385, 418, 418, 431, 431, 450, 450, 494, 494, 531, 531, 557, 557, 590, 590, 654, 654, 685, 685, 781, 781, 939, 939, 968, 968, 1004, 1004, 1088, 1088, 1100, 1100, 1317, 1317, 1446, 1446, 1486, 1486, 1528, 1528, 1631, 1631, 1661, 1661, 1724, 1724, 1766, 1766, 3123, 3123, 3180, 3180, 3305, 3305, 3335, 3335, 3370, 3370, 3448, 3448, 3500, 3500], "q = (0, 1/2, 0)": [74, 74, 104, 104, 121, 121, 139, 139, 168, 168, 184, 184, 194, 194, 210, 210, 214, 214, 228, 228, 250, 250, 268, 268, 275, 275, 292, 292, 299, 299, 330, 330, 360, 360, 393, 393, 416, 416, 434, 434, 455, 455, 494, 494, 525, 525, 555, 555, 588, 588, 662, 662, 687, 687, 781, 781, 939, 939, 967, 967, 1007, 1007, 1079, 1079, 1106, 1106, 1315, 1315, 1446, 1446, 1494, 1494, 1520, 1520, 1633, 1633, 1660, 1660, 1727, 1727, 1764, 1764, 3126, 3126, 3179, 3179, 3304, 3304, 3335, 3335, 3368, 3368, 3448, 3448, 3500, 3500], "q = (0, 1/2, 1/2)": [77, 77, 98, 98, 119, 119, 146, 146, 165, 165, 180, 180, 194, 194, 203, 203, 218, 218, 239, 239, 257, 257, 260, 260, 276, 276, 291, 291, 296, 296, 329, 329, 367, 367, 384, 384, 417, 417, 434, 434, 458, 458, 494, 494, 527, 527, 556, 556, 589, 589, 658, 658, 686, 686, 781, 781, 939, 939, 970, 970, 1007, 1007, 1079, 1079, 1105, 1105, 1315, 1315, 1446, 1446, 1494, 1494, 1520, 1520, 1632, 1632, 1662, 1662, 1726, 1726, 1764, 1764, 3125, 3125, 3179, 3179, 3304, 3304, 3335, 3335, 3368, 3368, 3448, 3448, 3500, 3500]}, "dispersion_cm-1": {"(ζ, 0, 0)": {"ζ = 0": [0, 0, 0, 75, 89, 106, 120, 133, 157, 158, 165, 186, 189, 198, 202, 209, 219, "…", 3388, 3444, 3457, 3499, 3502], "ζ = 1/4*": [38, 43, 60, 79, 90, 104, 119, 142, 152, 157, 163, 181, 187, 194, 206, "…", 3387, 3444, 3456, 3499, 3502], "ζ = 1/2": [58, 65, 80, 83, 97, 109, 111, 145, 149, 154, 161, 184, 185, 186, 207, "…", 3386, 3444, 3455, 3499, 3501]}, "(0, ζ, 0)": {"ζ = 0": [0, 0, 0, 75, 89, 108, 119, 134, 154, 161, 167, 186, 189, 198, 198, 209, 219, "…", 3380, 3447, 3450, 3501, 3501], "ζ = 1/4*": [42, 65, 78, 88, 106, 110, 129, 139, 158, 163, 175, 178, 185, 200, 200, "…", 3376, 3448, 3449, 3500, 3501], "ζ = 1/2": [75, 75, 104, 104, 121, 121, 139, 139, 168, 168, 184, 184, 194, 194, 210, 210, 214, 214, 228, 228, 250, 250, 268, 268, 275, 275, 292, 292, 299, 299, "…", 3304, 3304, 3335, 3335, 3368, 3368, 3448, 3448, 3500, 3500]}, "(0, 0, ζ)": {"ζ = 0": [0, 0, 0, 75, 89, 106, 119, 133, 154, 158, 165, 187, 189, 198, 198, 211, 219, "…", 3405, 3444, 3451, 3499, 3501], "ζ = 1/4*": [28, 32, 48, 72, 83, 107, 121, 134, 144, 161, 167, 184, 189, 193, 201, "…", 3403, 3444, 3450, 3499, 3501], "ζ = 1/2": [45, 53, 65, 65, 78, 107, 129, 133, 136, 157, 168, 180, 186, 191, 204, "…", 3401, 3444, 3450, 3499, 3501]}}, "density_of_states": {"bin_width_cm-1": 200, "percent_of_modes": [15, 23, 14, 7, 4, 6, 2, 6, 8, 0, 0, 0, 0, 0, 0, 4, 6, 4]}, "mean_frequency_cm-1": 1054, "mean_frequency_by_element_cm-1": {"V": 341, "P": 635, "O": 485, "N": 619, "H": 1746}, "debye_temperature_of_the_mean_frequency_K": 2021, "widest_gap_cm-1": 1323, "branch_groups": [{"branches": 36, "range_cm-1": [0, 396], "kinetic_energy_percent": {"O": 42, "N": 23, "H": 18, "V": 11}}, {"branches": 6, "range_cm-1": [409, 467], "kinetic_energy_percent": {"H": 37, "O": 27, "N": 18, "V": 14}}, {"branches": 8, "range_cm-1": [474, 606], "kinetic_energy_percent": {"O": 57, "H": 26, "P": 11}}, {"branches": 2, "range_cm-1": [649, 670], "kinetic_energy_percent": {"O": 64, "P": 21}}, {"branches": 2, "range_cm-1": [682, 701], "kinetic_energy_percent": {"H": 74}}, {"branches": 2, "range_cm-1": [767, 791], "kinetic_energy_percent": {"H": 87}}, {"branches": 10, "range_cm-1": [932, 1148], "kinetic_energy_percent": {"O": 70, "P": 24}}, {"branches": 2, "range_cm-1": [1288, 1337], "kinetic_energy_percent": {"H": 85, "N": 14}}, {"branches": 6, "range_cm-1": [1439, 1538], "kinetic_energy_percent": {"H": 88, "N": 12}}, {"branches": 2, "range_cm-1": [1626, 1633], "kinetic_energy_percent": {"H": 95}}, {"branches": 2, "range_cm-1": [1659, 1667], "kinetic_energy_percent": {"H": 95}}, {"branches": 2, "range_cm-1": [1704, 1727], "kinetic_energy_percent": {"H": 100}}, {"branches": 2, "range_cm-1": [1760, 1788], "kinetic_energy_percent": {"H": 100}}, {"branches": 2, "range_cm-1": [3111, 3131], "kinetic_energy_percent": {"H": 93}}, {"branches": 2, "range_cm-1": [3174, 3211], "kinetic_energy_percent": {"H": 94}}, {"branches": 6, "range_cm-1": [3293, 3411], "kinetic_energy_percent": {"H": 94}}, {"branches": 2, "range_cm-1": [3444, 3457], "kinetic_energy_percent": {"H": 92}}, {"branches": 2, "range_cm-1": [3499, 3502], "kinetic_energy_percent": {"H": 92}}], "zero_point_energy_meV_per_atom": 195.9, "vibrational_free_energy_meV_per_atom": {"50 K": 196, "100 K": 195, "200 K": 190, "298 K": 180, "600 K": 126, "1000 K": 16}, "vibrational_entropy_J_per_K_mol_atoms": {"50 K": 0.8, "100 K": 2.8, "200 K": 7.5, "298 K": 11.7, "600 K": 21.8, "1000 K": 31.1}, "isochoric_heat_capacity_J_per_K_mol_atoms": {"50 K": 1.6, "100 K": 4.6, "200 K": 9.2, "298 K": 11.9, "600 K": 16.7, "1000 K": 19.8}, "isochoric_specific_heat_at_298_K_J_per_g_K": 0.97, "mean_on_site_force_constant_N_per_m": {"V": 558, "P": 997, "O": 327, "N": 931, "H": 262}, "rms_displacement_along_one_axis_at_298_K_Å": {"V": 0.097, "P": 0.09, "O": 0.12, "N": 0.12, "H": 0.186}, "rms_displacement_along_one_axis_at_0_K_Å": {"V": 0.044, "P": 0.043, "O": 0.064, "N": 0.069, "H": 0.144}, "rms_displacement_by_axis_at_298_K_Å": {"V": {"a": 0.101, "b": 0.09, "c": 0.099}, "P": {"a": 0.092, "b": 0.085, "c": 0.094}, "O": {"a": 0.123, "b": 0.113, "c": 0.125}, "N": {"a": 0.116, "b": 0.118, "c": 0.126}, "H": {"a": 0.182, "b": 0.186, "c": 0.191}}}, "structure": {"cell": {"a": 6.727, "b": 4.869, "c": 8.317, "beta": 90.19}, "sites": [["V", "2a", 0.1472, 0, 0.3364], ["P", "2a", 0.1293, 0.0453, 0.7242], ["O", "2a", 0.0323, 0.7182, 0.1894], ["O", "2a", 0.0782, 0.7394, 0.7258], ["O", "2a", 0.1214, 0.1679, 0.5499], ["O", "2a", 0.3282, 0.1426, 0.245], ["O", "2a", 0.3334, 0.0849, 0.7991], ["N", "2a", 0.3333, 0.5652, 0.9837], ["N", "2a", 0.3351, 0.6898, 0.4396], ["H", "2a", 0.2052, 0.5927, 0.0502], ["H", "2a", 0.2608, 0.5191, 0.4774], ["H", "2a", 0.3479, 0.7272, 0.9057], ["H", "2a", 0.3243, 0.3865, 0.9163], ["H", "2a", 0.437, 0.6328, 0.3546], ["H", "2a", 0.4134, 0.7566, 0.5371], ["H", "2a", 0.4522, 0.5568, 0.0611]], "relaxed_in": "r²SCAN+U+rVV10 (U = 1 eV on V)", "starting_structure": "a measured one from the Crystallography Open Database"}, "ground_state": {"method": "r²SCAN+U+rVV10", "program": "dft", "energy_above_hull_meV_per_atom": 0, "magnetic_order": "ferromagnetic", "kind_of_order_is_decided_in_this_method": false}, "notes_on_the_results": {"notes": ["The zone's boundary is listed only where a wave doubles the cell. The softest mode there has 44% of its kinetic energy on O, 28% on V and 17% on P, and moves the atoms mostly along b.", "The displacements are rough, since they rest on long waves that slide layers, chains or molecules past one another.", "The forces are those of its calculated ferromagnetic order at 0 K.", "The remaining notes are on the crystal's structure and ground state.", "The magnetic order is undecided, since the lowest states are too close to rank with confidence."]}, "run_times": {"this_property": ["r²SCAN+U+rVV10 single point, 433 runs (spin-polarised): from 14 s (32 atoms, 64 k-points) to 65 s (64 atoms, 32 k-points) on 16 vCPUs, summing to 4.8 h.", "PBEsol+U single point, 2 runs (32 atoms, 36 k-points, spin-polarised): 25 s each on 4 vCPUs (AMD EPYC).", "PBEsol+U search for the lowest filling of the orbitals (32 atoms, 12 k-points, spin-polarised, light settings): 14 s on 4 vCPUs (AMD EPYC).", "PBEsol+U relaxation, 2 runs (32 atoms, spin-polarised): 25 s (36 k-points, 9 steps) and 33 s (144 k-points, 2 steps) on 16 vCPUs (AMD EPYC).", "PBEsol+U single point with band energies, 3 runs (32 atoms, 144 k-points, spin-polarised): from 24 s (bands at 8 k-points) to 45 s (bands at 87 k-points) on 16 vCPUs (AMD EPYC), summing to 97 s.", "PBEsol+U DFPT permittivity and Born charges with their ground state (32 atoms, 60 k-points, further k-points of its own for the field's response, spin-polarised): 45 s on 16 vCPUs (AMD EPYC).", "phonopy, phonon spectrum and thermal properties from given force constants (32 atoms): 12 s on 4 vCPUs (AMD EPYC).", "phonopy, phonon density of states from given force constants (32 atoms): 5 s on 4 vCPUs (AMD EPYC).", "phonopy, phonon dispersion from given force constants (32 atoms): 2 s on 4 vCPUs (AMD EPYC).", "Together these used 79 vCPU-hours."]}}